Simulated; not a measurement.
{"formula": "La3Co4Sn4", "space_group": "I-43m", "property": "electric field gradients and quadrupole couplings", "method": {"name": "r²SCAN", "program": "dft", "known_error": "In our tests on 74 crystals, none a known magnet or with a U, 83 quadrupole couplings lay typically 10% from the measured ones, but small ones can be far off, and in four salts with nearly degenerate d orbitals Fe's Mössbauer splittings were mostly 1.6 to 3 times too large."}, "notes": ["The gradients are for atoms at rest. Vzz is the tensor's principal value of largest size. A coupling is the size of eQVzz/h, for the isotope's tabulated quadrupole moment Q (Stone, IAEA, INDC(NDS)-0833, 2021).", "Spin–orbit coupling is left out, which can move the gradients at and beside Sn. In our tests it moved some heavy elements' by next to nothing, and Bi's in Bi₂Se₃ by over half.", "The remaining notes are on the crystal's structure and ground state.", "r²SCAN puts the magnetic metals Cr, Fe and Co too low in energy beside many of their compounds, so one that has been made can seem unstable, most of all where that element is among its competing phases.", "r²SCAN can give a metal moments that are too large, or that the real one lacks, and can choose the wrong order."], "caution": "Some of these results are doubtful; see the notes after them.", "structure": {"cell": {"a": 7.881}, "sites": [["La", "6b", 0, 0.5, 0.5], ["Co", "8c", 0.1166, 0.1166, 0.1166], ["Sn", "8c", 0.3014, 0.3014, 0.3014]], "relaxed_in": "r²SCAN", "starting_structure": "a calculated one from the Alexandria database"}, "values": {"sites": {"La": {"Vzz_1e21_V_per_m2": -22.3, "asymmetry": 0.0, "isotope": "139La", "quadrupole_coupling_size_MHz": 111, "highest_NQR_line_MHz": 23.8}, "Co": {"Vzz_1e21_V_per_m2": 2.42, "asymmetry": 0.96, "Vzz_axis": "at 29° to its shortest bond (to Sn)", "isotope": "59Co", "quadrupole_coupling_size_MHz": 24.6, "highest_NQR_line_MHz": 4.75}, "Sn": {"Vzz_1e21_V_per_m2": -11.3, "asymmetry": 0.06}}}, "ground_state": {"method": "r²SCAN", "program": "dft", "energy_above_hull_meV_per_atom": 170, "magnetic_order": "antiferromagnetic", "kind_of_order_is_decided_in_this_method": false}, "notes_on_the_results": {"notes": ["By Löwdin's projections, Co's d orbitals hold 7.85 electrons, and dxy + dx²−y² − (dxz + dyz)/2 − dz² is +0.13, with z along the axis of Vzz. These counts move charge from anions to cations, so they compare only between sites with like neighbours, and to about 0.03 electron. A positive imbalance makes Vzz more positive, but uneven p orbitals, which aren't counted, often outweigh it.", "At La and Sn, a coarser mesh of k-points may change the gradient by up to a quarter, or by 0.04 × 10²¹ V/m² where it is small.", "The gradients are those of the magnetic state, whose order, uneven filling of the orbitals or slight distortion can give a site a gradient or an asymmetry that the structure's symmetry forbids. Where it makes a site's atoms differ, the largest is given. Vzz runs from −22.3 to −19.5 at La. An NQR line leaves out the hyperfine field of that order, which would split it.", "Where the asymmetry is near 1, Vzz's sign and axis say little.", "The remaining notes are on the crystal's structure and ground state.", "The magnetic order is undecided, since the lowest states are too close to rank with confidence.", "In its magnetic order, a distortion strains the crystal by up to 0.5% and shifts atoms by up to 0.05 Å, which is averaged out in the structure that is given."]}, "run_times": {"this_property": ["r²SCAN single point with electric field gradients, 2 runs (22 atoms, spin-polarised): 2.2 min (200 k-points) and 9.7 min (392 k-points) on 16 vCPUs.", "r²SCAN single point (22 atoms, 256 k-points, spin-polarised): 6.8 min on 16 vCPUs (Intel Xeon).", "Together these used 5.0 vCPU-hours."]}}